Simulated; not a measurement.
{"formula": "CoNi8", "space_group": "I4/mmm", "property": "orbital make-up of the electronic states", "method": {"name": "r²SCAN, with Löwdin's projections of the states", "program": "our DFT code", "known_error": "In our tests on 61 crystals, our DFT code and VASP agreed within 0.05 eV on a centre and 1 point on a share nine times in ten, but another choice of orbitals often changes a share by 10 to 60% of itself, and typically moves a centre by 0.1 eV, or by 0.3 for an early metal's d and 0.7 for a metal's p."}, "notes": ["Our DFT code projects the states on free atoms' orbitals, made orthogonal by Löwdin's method, and our own script averages over energy, so counts and shares are approximate.", "A shell's centre is the mean energy of the middle 80% of its filled states, over all its element's atoms, and its marks are the means around their 10% and 90% points. Its count includes its share of the bonds, so a formally empty shell has one too.", "Energies are from the Fermi level, and states are counted down to −12 eV. A shell may have gaps between its marks, so its centre is a mean and needn't be a level. Weight in a distant band can pull a mark far out, and the centre too.", "Densities of states are of both spins, and are converged to about 5%, except beside narrow peaks and in dips. Those at the Fermi level are averaged over about 0.1 eV, so beside a steep edge they take in its tail.", "The rest of the states lies in shells that aren't named, such as most elements' outer s, or in no orbital, as between the atoms. Most metals' empty p shells aren't projected on, so their neighbours' counts and shares take in part of that weight.", "The remaining notes are on the crystal's structure and ground state.", "r²SCAN can give a metal moments that are too large, or that the real one lacks, and can choose the wrong order."], "structure": {"cell": {"a": 7.366, "c": 3.49}, "sites": [["Co", "2a", 0, 0, 0], ["Ni", "8h", 0.3349, 0.3349, 0], ["Ni", "8i", 0.3323, 0, 0]], "relaxed_in": "r²SCAN", "starting_structure": "a calculated one from the Alexandria database"}, "values": {"filled_shells": {"Co 3d": {"electrons_per_atom": 7.7, "centre_eV": -3.2, "lower_mark_eV": -5.2, "upper_mark_eV": -1.0}, "Ni 3d": {"electrons_per_atom": 8.8, "centre_eV": -2.44, "lower_mark_eV": -4.5, "upper_mark_eV": -0.9}}, "states_at_the_fermi_level_per_eV_per_atom": 0.82, "mean_states_per_eV_per_atom_in_ranges_from_the_fermi_level": {"−1.5 to 0 eV": 1.59, "−0.3 to 0 eV": 0.78, "0 to 0.3 eV": 1.4, "0 to 1.5 eV": 0.76}, "shares_at_the_fermi_level_percent": {"Ni 3d": 79, "Co 3d": 11, "the rest": 10}, "states_at_the_fermi_level_per_eV_per_atom_of_its_element": {"Co 3d": 0.78, "Ni 3d": 0.73}}, "ground_state": {"method": "r²SCAN", "program": "our DFT code", "energy_above_hull_meV_per_atom": 0, "magnetic_order": "ferromagnetic"}, "notes_on_the_results": {"notes": ["Within 1.5 eV of the Fermi level the density of states, per eV and atom and averaged over about 0.1 eV, is highest (3.27) at −1.25 eV. Within 1.5 eV of the Fermi level it is lowest (0.28) at the upper end of that range."]}, "run_times": {"this_property": ["Our DFT code, r²SCAN single point with density of states (9 atoms, 11×11×11 k-mesh, 21×21×21 k-mesh for the density of states, spin-polarised): 87 s on 16 vCPUs (AMD EPYC)."]}}